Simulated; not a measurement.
{"series": "Exchange of hydroxide, oxide or water for C₂H₄O₂, to give M(III) with 2 × acetate, at a net charge of 0", "what_changes": "the element M", "about": "These values are gathered from the members' own records, and the series may have further members that aren't given here. A pair of members is compared in the methods that have both. The methods disagree on it if two put it in opposite orders, each by more than any stated margin, and it's otherwise too close to tell if one is within that margin. Signs are counted likewise. A percentage is null where the mean size is within the margin. Agreement between methods doesn't show that they're right.", "quantities": [{"quantity": "log₁₀ K of exchange, with 12 outer waters", "methods_and_checks": ["Single points in def2-TZVPD and SMD water, with any CCSD(T) in a local approximation (DLPNO) and near its basis limit, on B3LYP-D4's structures and vibrations of the lowest forms that a learned potential proposed, at 25 °C. Any CCSD(T) has ωB97M-V's outer waters. All methods share their arrangements, which scatter by about 6 kJ/mol a solute, so small differences between members may be chance. We found too few measured constants of this sort to check it. As a rough guide, this is the check of our binding constants. Against 553 binding constants that were measured, or follow from measured constants, ωB97M-V's values with 12 outer waters were 2.5 powers of ten off on average (50% of their mean size), with a mean error of +1.8."], "members": [{"member": "B", "note": "[B(C₂H₃O₂)(OH)₂] + C₂H₄O₂ ⇌ [B(C₂H₃O₂)₂(OH)(H₂O)].", "ωB97M-V": 0.7, "PBE0-D3(BJ)": 0.5, "r²SCAN-D4": 0.4, "CCSD(T)": 0.0}, {"member": "As", "note": "[As(C₂H₃O₂)(OH)₂] + C₂H₄O₂ ⇌ [As(C₂H₃O₂)₂(OH)(H₂O)].", "ωB97M-V": -4.3, "PBE0-D3(BJ)": -6.0, "r²SCAN-D4": -5.8}, {"member": "Sb", "note": "[Sb(C₂H₃O₂)(OH)₂(H₂O)] + C₂H₄O₂ ⇌ [Sb(C₂H₃O₂)₂(OH)(H₂O)] + H₂O.", "ωB97M-V": 0.2, "PBE0-D3(BJ)": -0.6, "r²SCAN-D4": -0.6}], "agreement": {"margin": 0.5, "all methods": {"on_each_member's_sign": {"agree": 1, "disagree": 0, "too_close_to_tell": 2}, "on_each_pair's_order": {"agree": 2, "disagree": 0, "too_close_to_tell": 1}}, "PBE0-D3(BJ) against ωB97M-V": {"on_each_member's_sign": {"agree": 1, "disagree": 0, "too_close_to_tell": 2}, "on_each_pair's_order": {"agree": 2, "disagree": 0, "too_close_to_tell": 1}, "mean_difference": -0.9, "mean_absolute_difference_as_percent_of_the_mean_size": 51.9, "mean_absolute_difference_in_changes_between_members_as_percent_of_their_mean_size": 30.0}, "r²SCAN-D4 against ωB97M-V": {"on_each_member's_sign": {"agree": 1, "disagree": 0, "too_close_to_tell": 2}, "on_each_pair's_order": {"agree": 2, "disagree": 0, "too_close_to_tell": 1}, "mean_difference": -0.867, "mean_absolute_difference_as_percent_of_the_mean_size": 50.0, "mean_absolute_difference_in_changes_between_members_as_percent_of_their_mean_size": 24.0}}}, {"quantity": "log₁₀ K of exchange, with no outer waters", "methods_and_checks": ["Single points in def2-TZVPD and SMD water, with any CCSD(T) in a local approximation (DLPNO) and near its basis limit, on B3LYP-D4's structures and vibrations of the lowest forms that a learned potential proposed, at 25 °C. Each species' form was chosen by ωB97M-V, allowing for outer waters, and so needn't be its lowest without them, or in another method. We found too few measured constants of this sort to check it. As a rough guide, this is the check of our binding constants. Against 553 binding constants that were measured, or follow from measured constants, ωB97M-V's values with no outer waters were 9.3 powers of ten off on average (185% of their mean size), with a mean error of +9.3."], "members": [{"member": "B", "note": "[B(C₂H₃O₂)(OH)₂] + C₂H₄O₂ ⇌ [B(C₂H₃O₂)₂(OH)(H₂O)].", "ωB97M-V": -7.0, "PBE0-D3(BJ)": -7.1, "r²SCAN-D4": -6.5, "LC-ωPBE-D3(BJ)": -6.8, "CCSD(T)": -7.7}, {"member": "As", "note": "[As(C₂H₃O₂)(OH)₂] + C₂H₄O₂ ⇌ [As(C₂H₃O₂)₂(OH)] + H₂O.", "ωB97M-V": -3.7, "PBE0-D3(BJ)": -3.8, "r²SCAN-D4": -3.5, "LC-ωPBE-D3(BJ)": -4.0, "CCSD(T)": -3.2}, {"member": "Sb", "note": "[Sb(C₂H₃O₂)(OH)₂(H₂O)] + C₂H₄O₂ ⇌ [Sb(C₂H₃O₂)₂(OH)(H₂O)] + H₂O.", "ωB97M-V": -2.0, "PBE0-D3(BJ)": -1.5, "r²SCAN-D4": -1.5, "LC-ωPBE-D3(BJ)": -2.1, "CCSD(T)": -2.3}], "agreement": {"margin": 0.5, "all methods": {"on_each_member's_sign": {"agree": 3, "disagree": 0}, "on_each_pair's_order": {"agree": 3, "disagree": 0}}, "PBE0-D3(BJ) against ωB97M-V": {"on_each_member's_sign": {"agree": 3, "disagree": 0}, "on_each_pair's_order": {"agree": 3, "disagree": 0}, "mean_difference": 0.1, "mean_absolute_difference_as_percent_of_the_mean_size": 5.5, "mean_absolute_difference_in_changes_between_members_as_percent_of_their_mean_size": 12.0}, "r²SCAN-D4 against ωB97M-V": {"on_each_member's_sign": {"agree": 3, "disagree": 0}, "on_each_pair's_order": {"agree": 3, "disagree": 0}, "mean_difference": 0.4, "mean_absolute_difference_as_percent_of_the_mean_size": 9.4, "mean_absolute_difference_in_changes_between_members_as_percent_of_their_mean_size": 6.0}, "LC-ωPBE-D3(BJ) against ωB97M-V": {"on_each_member's_sign": {"agree": 3, "disagree": 0}, "on_each_pair's_order": {"agree": 3, "disagree": 0}, "mean_difference": -0.0667, "mean_absolute_difference_as_percent_of_the_mean_size": 4.7, "mean_absolute_difference_in_changes_between_members_as_percent_of_their_mean_size": 10.0}, "CCSD(T) against ωB97M-V": {"on_each_member's_sign": {"agree": 3, "disagree": 0}, "on_each_pair's_order": {"agree": 3, "disagree": 0}, "mean_difference": -0.167, "mean_absolute_difference_as_percent_of_the_mean_size": 11.8, "mean_absolute_difference_in_changes_between_members_as_percent_of_their_mean_size": 24.0}}}, {"quantity": "the product's shortest bond from the centre to that ligand, in Å", "methods_and_checks": ["B3LYP-D4 in C-PCM water, with no outer waters. Each species' form was chosen by ωB97M-V, allowing for outer waters, and so needn't be its lowest without them, or in another method."], "members": [{"member": "B", "note": "In [B(C₂H₃O₂)₂(OH)(H₂O)].", "B3LYP-D4": 1.473}, {"member": "As", "note": "In [As(C₂H₃O₂)₂(OH)].", "B3LYP-D4": 1.866}, {"member": "Sb", "note": "In [Sb(C₂H₃O₂)₂(OH)(H₂O)].", "B3LYP-D4": 2.104}]}]}